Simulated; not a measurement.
{"formula": "C12H12N2Te2", "space_group": "P-1", "property": "orbital make-up of the electronic states", "method": {"name": "r²SCAN+rVV10, with Löwdin's projections of the states", "program": "our DFT code", "known_error": "In our tests on 61 crystals, our DFT code and VASP agreed within 0.05 eV on a centre and 1 point on a share nine times in ten, but another choice of orbitals often changes a share by 10 to 60% of itself, and typically moves a centre by 0.1 eV, or by 0.3 for an early metal's d and 0.7 for a metal's p."}, "notes": ["Our DFT code projects the states on free atoms' orbitals, made orthogonal by Löwdin's method, and our own script averages over energy, so counts and shares are approximate.", "A shell's centre is the mean energy of the middle 80% of its filled states, over all its element's atoms, and its marks are the means around their 10% and 90% points. Its count includes its share of the bonds, so a formally empty shell has one too.", "What a shell has below the lowest energy that is counted, as in the 2s bands of N, O and F, is left out, so its count can be short.", "Energies are from the valence-band top, and states are counted down to −12 eV, or −17 for Te 5s. A shell may have gaps between its marks, so its centre is a mean and needn't be a level. Weight in a distant band can pull a mark far out, and the centre too.", "The shares of the highest filled and the lowest empty state are means over any states that are degenerate with them. Those within 0.3 eV can differ, since a flatter band nearby can outweigh that state.", "The rest of the states lies in shells that aren't named, such as most elements' outer s, or in no orbital, as between the atoms.", "These states are calculated without spin–orbit coupling, which would split Te 5p."], "caution": "The crystal's structure or ground state is in some doubt; see the notes after the results.", "values": {"filled_shells": {"C 2p": {"electrons_per_atom": 2.8, "centre_eV": -5.74, "lower_mark_eV": -9.6, "upper_mark_eV": -2.4}, "H 1s": {"electrons_per_atom": 0.7, "centre_eV": -6.4, "lower_mark_eV": -10.0, "upper_mark_eV": -4.1}, "N 2p": {"electrons_per_atom": 3.4, "centre_eV": -4.62, "lower_mark_eV": -9.7, "upper_mark_eV": -1.6}, "Te 5s": {"electrons_per_atom": 1.8, "centre_eV": -10.79, "lower_mark_eV": -13.2, "upper_mark_eV": -5.6}, "Te 5p": {"electrons_per_atom": 3.8, "centre_eV": -2.46, "lower_mark_eV": -5.4, "upper_mark_eV": -0.3}}, "shares_within_0.3_eV_of_the_valence_band_top_percent": {"Te 5p": 81, "C 2p": 14, "N 2p": 4, "H 1s": 1, "the rest": 1}, "shares_within_0.3_eV_of_the_conduction_band_bottom_percent": {"Te 5p": 82, "C 2p": 4, "Te 5s": 3, "N 2p": 3, "H 1s": 2, "the rest": 6}, "shares_of_the_highest_filled_state_percent": {"Te 5p": 82, "C 2p": 13, "N 2p": 4, "the rest": 1}, "shares_of_the_lowest_empty_state_percent": {"Te 5p": 78, "C 2p": 6, "Te 5s": 4, "N 2p": 4, "H 1s": 2, "the rest": 6}}, "structure": {"cell": {"a": 6.725, "b": 7.425, "c": 7.666, "alpha": 63.83, "beta": 67.42, "gamma": 87.57}, "sites": [["C", "2i", 0.0222, 0.1783, 0.1352], ["C", "2i", 0.0616, 0.7147, 0.0179], ["C", "2i", 0.074, 0.3358, 0.7723], ["C", "2i", 0.2832, 0.2854, 0.7209], ["C", "2i", 0.2852, 0.6587, 0.958], ["C", "2i", 0.3509, 0.183, 0.8838], ["H", "2i", 0.0148, 0.4156, 0.6493], ["H", "2i", 0.3108, 0.5833, 0.858], ["H", "2i", 0.3113, 0.5551, 0.0989], ["H", "2i", 0.3912, 0.3246, 0.558], ["H", "2i", 0.4111, 0.7925, 0.8681], ["H", "2i", 0.5137, 0.1422, 0.8513], ["N", "2i", 0.2223, 0.1284, 0.088], ["Te", "2i", 0.1732, 0.915, 0.5372]], "relaxed_in": "r²SCAN+rVV10", "starting_structure": "a measured one from the Crystallography Open Database"}, "ground_state": {"method": "r²SCAN+rVV10", "program": "our DFT code", "energy_above_hull_meV_per_atom": 209, "magnetic_order": "none"}, "notes_on_the_results": {"notes": ["The remaining notes are on the crystal's structure and ground state.", "In our tests on crystals of molecules, so narrow a gap in r²SCAN+rVV10 was typically 25 to 40% narrower than HSE06's, which may itself be too narrow."]}, "run_times": {"this_property": ["Our DFT code, r²SCAN+rVV10 single point with density of states (28 atoms, 4×4×4 k-mesh, 9×9×9 k-mesh for the density of states): 54 s on 16 vCPUs (AMD EPYC)."]}}